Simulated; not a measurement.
{"formula": "Na2Al2Si3O10", "space_group": "C2", "property": "electronic permittivity and Born charges", "method": {"name": "HSE06 perturbation theory, with the ions held, on the structure from r²SCAN", "program": "dft", "known_error": "In our tests of HSE06 on 19 crystals without moments, the electronic permittivity was typically 2% from the measured one, and at worst 35% too low."}, "notes": ["The indices and the reflectance, at normal incidence, hold well below the gap and above the vibrations, and the polarisability is by Clausius and Mossotti's relation. A single permittivity is a mean over directions, and the single index and the reflectance follow from the mean electronic permittivity. The principal indices are listed lowest first, and the birefringence is their spread.", "Tensors have x along a and y in the plane of a and b, and a Born tensor is that of the atom at its site's listed position, with a row for each direction of the field. An element's sites are numbered in the structure's order.", "The structure's stability wasn't tested in HSE06.", "The remaining notes are on the crystal's structure and ground state.", "The gap in r²SCAN is typically 20 to 30% too narrow, by our tests."], "caution": "The crystal's structure or ground state is in some doubt; see the notes after the results.", "values": {"electronic_permittivity": 2.35, "refractive_index": 1.53, "principal_refractive_indices": [1.528, 1.53, 1.538], "birefringence": 0.01, "reflectance_below_the_gap": 0.044, "electronic_polarisability_Å3_per_formula_unit": 15.7, "electronic_permittivity_tensor": [[2.34, 0, 0], [0, 2.37, 0], [0, 0, 2.34]], "born_charges_e": [{"site": "Na1", "mean": 1.17, "tensor": [[1.16, 0.02, -0.02], [0.01, 1.17, -0.01], [-0.05, 0, 1.17]]}, {"site": "Na2", "mean": 1.16, "tensor": [[1.17, 0.02, 0.03], [0, 1.16, -0.01], [0.03, -0.03, 1.15]]}, {"site": "Al1", "mean": 2.61, "tensor": [[2.55, -0.18, -0.39], [0.06, 2.59, 0.09], [-0.19, 0.03, 2.69]]}, {"site": "Al2", "mean": 2.64, "tensor": [[2.57, -0.06, 0.52], [0.18, 2.61, 0.08], [0.26, 0.07, 2.73]]}, {"site": "Si1", "mean": 3.03, "tensor": [[2.76, 0, -0.16], [0, 3.61, 0], [0.25, 0, 2.72]]}, {"site": "Si2", "mean": 3.1, "tensor": [[2.85, 0, -0.06], [0, 3.68, 0], [0.11, 0, 2.79]]}, {"site": "Si3", "mean": 2.98, "tensor": [[3.06, 0.01, -0.19], [0, 2.99, 0.15], [-0.52, -0.11, 2.9]]}, {"site": "Si4", "mean": 2.97, "tensor": [[3.04, 0.08, 0.23], [-0.03, 2.98, 0.03], [0.37, -0.24, 2.89]]}, {"site": "O1", "mean": -1.66, "tensor": [[-1.83, -0.36, -0.24], [-0.42, -1.7, -0.31], [-0.08, -0.28, -1.46]]}, {"site": "O2", "mean": -1.7, "tensor": [[-1.68, -0.61, 0.21], [-0.68, -2.21, 0.01], [0.28, 0.07, -1.19]]}, {"site": "O3", "mean": -1.65, "tensor": [[-1.5, 0.14, -0.16], [0.27, -1.57, 0.5], [-0.29, 0.51, -1.87]]}, {"site": "O4", "mean": -1.68, "tensor": [[-1.67, -0.61, -0.01], [-0.69, -2.21, -0.16], [-0.09, -0.15, -1.17]]}, {"site": "O5", "mean": -1.66, "tensor": [[-1.22, -0.07, 0.04], [-0.08, -2.06, 0.57], [-0.06, 0.44, -1.7]]}, {"site": "O6", "mean": -1.68, "tensor": [[-1.26, 0.13, -0.32], [0.09, -2.08, 0.55], [-0.28, 0.44, -1.7]]}, {"site": "O7", "mean": -1.66, "tensor": [[-1.85, 0.38, 0.31], [0.39, -1.47, -0.28], [0.2, -0.16, -1.67]]}, {"site": "O8", "mean": -1.62, "tensor": [[-1.36, 0.15, 0.1], [0.2, -1.51, -0.37], [0.26, -0.29, -1.99]]}, {"site": "O9", "mean": -1.64, "tensor": [[-2.01, 0.07, 0.34], [0.03, -1.16, -0.02], [0.36, 0, -1.76]]}, {"site": "O10", "mean": -1.64, "tensor": [[-1.97, 0.06, -0.34], [0.06, -1.16, 0.04], [-0.36, 0.05, -1.78]]}]}, "structure": {"cell": {"a": 15.98, "b": 6.397, "c": 11.483, "beta": 133.7}, "sites": [["Na", "4c", 0.1178, 0, 0.3588], ["Na", "4c", 0.2486, 0.2854, 0.8609], ["Al", "4c", 0.0987, 0.5161, 0.2221], ["Al", "4c", 0.1312, 0.763, 0.7177], ["Si", "2a", 0, 0.9003, 0], ["Si", "2b", 0, 0.1468, 0.5], ["Si", "4c", 0.0943, 0.5193, 0.4637], ["Si", "4c", 0.1264, 0.2734, 0.0223], ["O", "4c", -0.0058, 0.7119, 0.6455], ["O", "4c", 0.0313, 0.2878, 0.4148], ["O", "4c", 0.0449, 0.4479, 0.8873], ["O", "4c", 0.0603, 1.0421, 0.9553], ["O", "4c", 0.1008, 0.7662, 0.1597], ["O", "4c", 0.1146, 1.0166, 0.645], ["O", "4c", 0.1537, 0.3272, 0.1829], ["O", "4c", 0.1585, 0.5529, 0.6486], ["O", "4c", 0.1777, 0.5093, 0.4298], ["O", "4c", 0.249, 0.2538, 0.0709]], "relaxed_in": "r²SCAN", "starting_structure": "a calculated one from the Materials Project"}, "ground_state": {"method": "r²SCAN", "program": "dft", "energy_above_hull_meV_per_atom": 45, "magnetic_order": "none"}, "notes_on_the_results": {"notes": ["The remaining notes are on the crystal's structure and ground state.", "Learned potentials relaxed some other structures of this formula and put them higher, and DFT didn't calculate them, so one may still be lower."]}, "run_times": {"this_property": ["HSE06 single point (34 atoms, 12 k-points): 25 s on 16 vCPUs (Intel Xeon).", "HSE06 DFPT permittivity and Born charges with their ground state (34 atoms, 12 k-points, further k-points of its own for the field's response): 1.8 min on 32 vCPUs (Intel Xeon).", "Together these used 64 vCPU-minutes."]}}